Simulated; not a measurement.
{"formula": "AgI", "space_group": "P6_3mc", "property": "the band gap in LAK, TASK, mTASK or HLE17, semilocal stand-ins for a hybrid", "method": {"name": "a meta-GGA made for gaps, starting from the crystal as relaxed in r²SCAN+rVV10", "program": "VASP 6.6.1", "settings": {"functional": "LAK"}, "run_in": "LAK", "in_general": "Each meta-GGA is self-consistent on the ground state's structure and magnetic order, without spin–orbit coupling. In our tests against measured gaps, mean errors for s–p semiconductors and wide-gap insulators were: TASK +0.1 and −0.5 eV, mTASK +0.4 and +0.5, LAK −0.2 and −2.4, HLE17 −0.3 and −1.7, and r²SCAN −0.6 and −2.5. All were low for oxides with empty d shells, and TASK averaged −0.7 in oxides and fluorides. VASP gives the levels, and our own scripts find the band edges. Any check in GPAW calls Libxc through a wrapper of our own for LAK and HLE17, and makes some of its PAW files afresh."}, "structure": {"cell": {"a": 4.605, "c": 7.538}, "sites": [["Ag", "2b", "1/3", "2/3", 0], ["I", "2b", "1/3", "2/3", 0.3742]], "relaxed_in": "r²SCAN+rVV10", "starting_structure": "a measured one from the Crystallography Open Database"}, "values": {"band_gap_in_LAK_in_eV": 2.01, "excess_of_the_least_direct_gap_over_the_band_gap_in_LAK_in_eV": 0}, "notes_on_the_results": {"notes": ["Band gap in LAK, by VASP, on the structure that r²SCAN+rVV10 gave: 2.01 eV, direct, at Γ.", "Band gap in r²SCAN+rVV10 itself, by our DFT code in the ground state: 1.79 eV, direct, at Γ."]}, "run_times": {"this_calculation": ["VASP, LAK ground state and band-edge search (4 atoms, 75 k-points): 54 s on 16 vCPUs (Intel Xeon)."]}}